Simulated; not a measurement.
{"formula": "CaWO4", "space_group": "I4_1/a", "property": "the electronic permittivity and Born charges in a chosen functional, on the same structure", "method": {"name": "the electrons' response, starting from the crystal as relaxed in r²SCAN", "program": "our DFT code", "settings": {"functional": "pbesol"}, "run_in": "PBEsol", "as_run": ["Our DFT code calculated the response to a field by perturbation theory in PBEsol, on the structure from r²SCAN."], "by_quantity": ["birefringence: PBEsol, on the structure from r²SCAN, of the electrons alone, at long wavelengths; in size", "electronic permittivity: PBEsol, on the structure from r²SCAN", "refractive index: PBEsol, on the structure from r²SCAN, of the electrons alone, at long wavelengths"], "in_general": "Perturbation theory in the chosen functional, with no U, gives the electrons' response to a uniform field, with local fields and exchange and correlation. The structure and magnetic order stay the ground state's, so a difference between functionals is the electrons' alone. Against about 20 crystals' measurements, the mean permittivity in PBEsol was typically 10% high, in r²SCAN 4% high and in HSE06 2% off, more at narrow gaps. Our DFT code, or in a repeat VASP, gives the permittivity and the Born charges, and our own scripts impose the crystal's symmetry and the charges' sum rule, and take square roots for the indices."}, "notes": ["Our DFT code calculated the response to a field by perturbation theory in PBEsol, on the structure from r²SCAN."], "values": {"electronic_permittivity_in_PBEsol": 3.86, "refractive_index_in_PBEsol": 1.965, "birefringence_in_PBEsol": 0.016}, "structure": {"origin_choice": 2, "cell": {"a": 5.241, "c": 11.345}, "sites": [["Ca", "4a", 0, 0.25, 0.125], ["W", "4b", 0, 0.25, 0.625], ["O", "16f", 0.1539, 0.0086, 0.7109]], "relaxed_in": "r²SCAN", "starting_structure": "a measured one from the Crystallography Open Database"}, "notes_on_the_results": {"notes": ["Electronic permittivity ε∞, with the ions held: 3.84 in the plane of a and b and 3.90 along c, with a mean of 3.86. Well below the gap and above the vibrations, the mean gives a refractive index of 1.965, and the birefringence is 0.016, with the higher index for a field along c.", "Born charges in e, as means over directions: Ca +2.86, W +4.53, O −1.85 (principal values −3.22, −1.23 and −1.09)."]}, "run_times": {"this_calculation": ["Our DFT code, PBEsol single point (12 atoms, 75 k-points): 2 s on 4 vCPUs (Intel Xeon).", "Our DFT code, PBEsol DFPT permittivity and Born charges with their ground state (12 atoms, 75 k-points): 2.5 min on 4 vCPUs (Intel Xeon).", "Together these used 10 vCPU-minutes."]}}